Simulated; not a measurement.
{"formula": "Tl2CdGeS4", "space_group": "I-42m", "property": "relaxed structure and formation energy", "method": {"name": "r²SCAN+rVV10", "program": "our DFT code", "known_error": "On compounds with a large volume per atom in our tests, it missed measured formation enthalpies by 0.06 eV per atom and volumes by 1.7% on average. Its competing phases and elements may have used any of our builds. Put on one zero, their energies agreed within 0.13 meV per atom in nine of ten, but about one magnetic run in fifty ended in another state."}, "notes": ["A learned potential took the relaxation's first steps, and DFT finished it. No distortion of lower symmetry was looked for, except any that an order of spins or orbitals brings, so the crystal may be unstable against one.", "The values with spin–orbit coupling rest on a further run, with no atom moved. All the others leave it out. In our tests on six compounds, our DFT code and VASP differed by 0.01 eV per atom on average in the coupling's effect on the formation energy.", "The hull is built from a list of measured and predicted phases of these elements, in the same method. Most of those were relaxed by a learned potential and then loosely by DFT, which in a few left the potential's cell as it was.", "Without spin–orbit coupling, which lowers free atoms of Tl, Pb, Bi and Po, the cohesive energy is too high.", "Our list of phases has no other structure of this formula, so none was compared.", "Without spin–orbit coupling, a narrow gap in r²SCAN+rVV10 of a compound of Sb, Te, Hg or Tl can be too wide as well as too narrow.", "With spin–orbit coupling a gap in r²SCAN+rVV10 is usually too narrow, so it needn't be nearer the real one than the gap without."], "structure": {"cell": {"a": 7.732, "c": 6.536}, "sites": [["Tl", "4c", 0, 0.5, 0], ["Cd", "2a", 0, 0, 0], ["Ge", "2b", 0, 0, 0.5], ["S", "8i", 0.1607, 0.1607, 0.2879]], "relaxed_in": "r²SCAN+rVV10", "before_relaxation": {"source": "a calculated one, made by putting other elements into a structure from the Materials Project or the Crystallography Open Database and relaxing it with the learned potential PET-OMat", "space_group": "I-42m", "cell": {"a": 7.942, "c": 6.63}, "sites": [["Tl", "4c", 0, 0.5, 0], ["Cd", "2a", 0, 0, 0], ["Ge", "2b", 0, 0, 0.5], ["S", "8i", 0.1576, 0.1576, 0.2883]]}}, "values": {"formation_energy_eV_per_atom": -0.57, "energy_above_hull_meV_per_atom": 0, "cohesive_energy_eV_per_atom": 3.37, "band_gap_eV": 1.19, "gap_is_direct": true, "least_direct_gap_eV": 1.19, "density_g_per_cm3": 6.14, "volume_Å3_per_atom": 24.42, "magnetic_order": "none", "formation_energy_with_spin_orbit_eV_per_atom": -0.531, "band_gap_with_spin_orbit_eV": 0.97, "least_direct_gap_with_spin_orbit_eV": 0.97, "dimensions_of_bonding": 3, "is_polar": false, "nearest_neighbours_Å": {"Ge–S": 2.24, "Cd–S": 2.57, "Tl–S": 3.22}, "neighbours": {"Tl": "8 S (4 at 3.22 and 4 at 3.46 Å) and 2 Tl at 3.27 Å", "Cd": "4 S at 2.57 Å [CdS₄, with angles of 86 and 122°]", "Ge": "4 S at 2.24 Å [GeS₄ tetrahedron, angles 103 to 113°]", "S": "1 Ge at 2.24 Å, 1 Cd at 2.57 Å (Ge–S–Cd 85°) and 4 Tl (2 at 3.22 and 2 at 3.46 Å)"}, "shortest_distances_of_other_pairs_Å": {"Cd–Ge": 3.27, "Tl–Cd": 3.87, "Tl–Ge": 3.87}, "lowest_mixture_of_other_formulas": [{"formula": "Tl2GeS3", "space_group": "P-1", "share_of_atoms": 0.75, "formation_energy_eV_per_atom": -0.497, "structure_is_from": "the Materials Project"}, {"formula": "CdS", "space_group": "P6_3mc", "share_of_atoms": 0.25, "formation_energy_eV_per_atom": -0.786, "structure_is_from": "the Materials Project"}], "energy_above_that_mixture_meV_per_atom": -1}, "notes_on_the_results": {"notes": ["Through its 8 S, Tl shares faces with 2 Tl, edges with 4 Tl, 2 Cd and 2 Ge, and corners with 8 Tl, 4 Cd and 4 Ge. Through its 4 S, Cd shares edges with 4 Tl and 2 Ge, and corners with 8 Tl. Through its 4 S, Ge shares edges with 4 Tl and 2 Cd, and corners with 8 Tl.", "The formation energy is relative to hcp Tl, hcp Cd, diamond Ge and orthorhombic S₈.", "No moments survive from a start with parallel spins.", "The band gap is direct, at the zone-boundary point k = (1, 0, 0). Here k is in the reciprocal axes of the conventional cell."]}, "run_times": {"relaxation_and_ground_state": ["Our DFT code, r²SCAN+rVV10 single point, 2 runs (8 atoms): 3 s (3×3×3 k-mesh) and 15 s (45 k-points, spin-polarised) on 4 vCPUs (Intel Xeon).", "Our DFT code, r²SCAN+rVV10 relaxation, 2 runs (8 atoms): 9 s (45 k-points, 6 steps) and 17 s (192 k-points, 3 steps) on 4 vCPUs (Intel Xeon).", "Our DFT code, r²SCAN+rVV10 single point with band energies, 2 runs (8 atoms, 45 k-points): 8 s (bands at 36 k-points) and 11 s (bands at 8 k-points) on 4 vCPUs (Intel Xeon).", "Our DFT code, r²SCAN+rVV10+SOC single point with band energies, 2 runs (8 atoms, 3×3×3 k-mesh): 12 s (bands at 8 k-points) and 25 s (with a search for the band edges over many further k-points) on 4 vCPUs (Intel Xeon).", "Together these used 6.7 vCPU-minutes."]}}